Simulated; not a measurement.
{"material": "ZrO2 with Si on 6.25% of the cation sites, as a (001) film at -2% biaxial strain", "series": ["Fluorite oxides with 2 Si on cation sites, in a cell of 32 formula units, as a (001) film at -2% strain: the host changes", "ZrO2 with 2 Si on cation sites, in a cell of 32 formula units, as a (001) film: the strain changes", "ZrO2 with 2 X on cation sites, in a cell of 32 formula units, as a (001) film at -2% strain: the element X changes", "ZrO2 with n Si on cation sites, in a cell of 32 formula units, as a (001) film at -2% strain: the number n changes"], "method": "Plane-wave PAW DFT in our DFT code, with static nuclei, in a neutral periodic cell of 32 formula units, Zr30Si2O64. Structures were searched with the learned potential PET-MAD, which also proposed the steps, and relaxed on r²SCAN+rVV10's forces at the k-point (¼, ¼, ¼). Values in r²SCAN, PBEsol and LDA are each relaxed again in that functional, on its own lattice, and HSE06's are single points on the r²SCAN+rVV10 structures. Energies, gaps and charges are taken on four k-points that include Γ, after a search for lower electronic states, which also tries spin in the main method, and in the others if the gap is narrow. A gap is between the last filled and the first empty level there, a defect's included. The smooth cutoff is centred at 570 eV, or 510 eV in HSE06. The film is a bulk cell with no surfaces, whose plane is held at this strain from the same composition's stress-free polar phase (positive is tensile). It can stretch and shear out of that plane. The polar phase's long axis is a, its polar and spacer layers alternate along b, and its polar axis is c. Space groups are those of the pure oxides. Each phase was tested for a plateau by relaxing its atoms further, towards 0.001 eV/Å, and then its cell if they moved, and any fall of over 0.5 meV per formula unit was kept. The cations are in one fixed quasi-random arrangement. Coordinations are Hoppe's effective ones, with their weighted bond lengths. The search for the tetragonal phase leans against forms in which Hf and Zr lose their eighth bond, and of two searches for a sevenfold phase, one that keeps it whole is preferred to one that half collapses. Each rival phase is clamped to the same plane, in the lowest of the orientations that fit it best. The polar phase has the film's named orientation, and is listed again in its own lowest one, which is the fair match for its rivals. Lattices are in the first one's axes. The orientations that are tried follow the pure phase's shape and symmetry, so with dopants or vacancies an untried one can lie lower. The other methods keep the main one's orientations, which needn't be their lowest, as the functionals differ in how far they favour a denser one. A phase that wasn't found may last in an orientation that fits less well. Two cells' levels are lined up by the mean electrostatic potential at their O atoms. There is no vibrational, surface or interface energy.", "known_errors": ["The checks against measurements give mean differences, for r²SCAN+rVV10 unless another method is named. Our marks were set beforehand. A value's is in brackets, and changes between compositions or stresses have to be within 50% of their size, with 80% going the right way.", "The polar phase's lattice constants, against measured ones of HfO2 with Ce, Y or Zr and of ZrO2: 0.6% off on 16 values (mark 1%). This met our marks.", "The HSE06 gap, against a film of Hf0.5Zr0.5O2: 6% too high on 1 value (mark 10%). This met our marks.", "The tetragonal phase's energy over the monoclinic's at 0 K, against the heats of that change in hot HfO2 and ZrO2: 28% too high on 2 values (mark 30%); the change is 98% off. This missed our marks.", "Whether the dopants with which one lab found a high remanent polarisation (Y, La, Sr, Ba, Nd, Sm and Er) favour polar over monoclinic HfO2, at 6.25%, more than those with a low one (Al, Ga, In, Mg, Co and Ni): 42 of 42 pairs go the right way. This met our marks. The order within either group wasn't tested.", "Which way HfO2's phases move with more Y, Sr, Ba, Mg or Ce, against experiment: 5 of 6 go the right way. This met our marks. The wrong one is Mg's.", "Other dopants weren't checked, nor the effects of vacancies or strain.", "VASP's r²SCAN+rVV10 differs by 6% on 23 energies (of 36 meV per formula unit on average).", "In undoped crystals, on 33 energies (of 47 meV per formula unit on average), the differences from the RPA are 6% for r²SCAN+rVV10, 33% for r²SCAN, 13% for PBEsol, 35% for LDA and 50% for HSE06.", "A doped cell's stress-free phases are searched twice, the second time harder. So a lower form may remain.", "Another quasi-random arrangement of the dopants changed 84 energies between phases by 24% on average, and 28 meV per formula unit at most."], "doubts": ["Some of these results are doubtful; see the notes after them."], "energy_over_the_polar_phase_meV_per_formula_unit": {"monoclinic (P2₁/c)": {"r²SCAN": -40.1, "PBEsol": -28.3, "LDA": -24.4, "HSE06": -54.0, "methods_agree_on_the_sign": "yes"}, "antipolar orthorhombic (Pbca)": {"r²SCAN": 6.4, "PBEsol": 3.2, "HSE06": 10.3, "methods_agree_on_the_sign": "no"}, "tetragonal (P4₂/nmc)": {"r²SCAN": -45.7, "PBEsol": -38.2, "LDA": -54.3, "HSE06": -44.7, "methods_agree_on_the_sign": "yes"}, "best-oriented polar": {"PBEsol": 0.5, "LDA": 0.7, "methods_agree_on_the_sign": "too close to tell"}}, "lowest_of_these": {"r²SCAN": "tetragonal", "PBEsol": "tetragonal", "LDA": "tetragonal", "HSE06": "monoclinic"}, "phases": {"polar orthorhombic (Pca2₁)": {"search": "PET-MAD relaxed 17 starts, of which 17 kept this phase, and r²SCAN+rVV10 refined 1.", "r²SCAN": {"a_b_c_A": [5.222, 4.958, 5.137], "angles_deg": [90.1, 90.9, 90.0]}, "PBEsol": {"a_b_c_A": [5.184, 4.938, 5.101], "angles_deg": [91.1, 89.9, 90.0]}, "LDA": {"a_b_c_A": [5.132, 4.904, 5.067], "angles_deg": [91.1, 89.9, 90.0]}, "gap_eV": {"r²SCAN": 4.2, "PBEsol": 3.78, "LDA": 3.77, "HSE06": 5.32}}, "monoclinic (P2₁/c)": {"search": "PET-MAD relaxed 20 starts, of which 20 kept this phase, and r²SCAN+rVV10 refined 4.", "r²SCAN": {"a_b_c_A": [5.222, 4.958, 5.453], "angles_deg": [90.0, 100.1, 90.0]}, "PBEsol": {"a_b_c_A": [5.184, 4.938, 5.425], "angles_deg": [90.1, 100.4, 90.0]}, "LDA": {"a_b_c_A": [5.132, 4.904, 5.36], "angles_deg": [90.4, 99.8, 90.0]}, "gap_eV": {"r²SCAN": 4.5, "PBEsol": 3.97, "LDA": 3.81, "HSE06": 5.64}, "last_filled_and_first_empty_levels'_shifts_from_the_polar_phase_eV": {"HSE06": [-0.24, 0.08]}}, "antipolar orthorhombic (Pbca)": {"search": "PET-MAD relaxed 19 starts, of which 19 kept this phase, and r²SCAN+rVV10 refined 3.", "r²SCAN": {"a_b_c_A": [5.222, 4.958, 5.124], "angles_deg": [90.0, 90.3, 90.0]}, "PBEsol": {"a_b_c_A": [5.184, 4.938, 5.103], "angles_deg": [90.0, 90.3, 90.0]}, "LDA": {"a_b_c_A": [5.132, 4.904, 5.066], "angles_deg": [90.0, 90.3, 90.0]}, "gap_eV": {"r²SCAN": 4.0, "PBEsol": 3.47, "LDA": 3.48, "HSE06": 5.11}, "last_filled_and_first_empty_levels'_shifts_from_the_polar_phase_eV": {"HSE06": [0.01, -0.2]}}, "tetragonal (P4₂/nmc)": {"search": "PET-MAD relaxed 18 starts, of which 18 kept this phase, and r²SCAN+rVV10 refined 3.", "r²SCAN": {"a_b_c_A": [5.222, 4.958, 5.119], "angles_deg": [89.8, 88.2, 90.0]}, "PBEsol": {"a_b_c_A": [5.184, 4.938, 5.095], "angles_deg": [89.9, 88.6, 90.0]}, "LDA": {"a_b_c_A": [5.132, 4.904, 5.059], "angles_deg": [90.1, 89.4, 90.0]}, "gap_eV": {"r²SCAN": 4.62, "PBEsol": 4.07, "LDA": 4.08, "HSE06": 5.74}, "last_filled_and_first_empty_levels'_shifts_from_the_polar_phase_eV": {"HSE06": [-0.2, 0.22]}}, "best-oriented polar": {"search": "PET-MAD relaxed 20 starts, of which 18 kept this phase, and r²SCAN+rVV10 refined 3.", "r²SCAN": {"a_b_c_A": [5.222, 4.958, 5.129], "angles_deg": [91.2, 89.6, 90.0]}, "PBEsol": {"a_b_c_A": [5.184, 4.938, 5.107], "angles_deg": [91.3, 89.6, 90.0]}, "LDA": {"a_b_c_A": [5.132, 4.904, 5.071], "angles_deg": [91.3, 89.7, 90.0]}, "gap_eV": {"r²SCAN": 4.32, "PBEsol": 3.76, "LDA": 3.75, "HSE06": 5.45}, "last_filled_and_first_empty_levels'_shifts_from_the_polar_phase_eV": {"HSE06": [-0.07, 0.06]}}, "non-polar orthorhombic (Pbcn)": {"not_found": "It wasn't found without stress, so it wasn't tried as a film."}}, "notes_on_the_results": {"doubts": ["The cell that is listed as the monoclinic phase is strongly distorted, and lies 33% of the way to the tetragonal phase."]}, "run_times": ["one phase's search with PET-MAD, and its r²SCAN+rVV10 relaxations in our DFT code, 10 runs (96 atoms): 186 to 573 s each on 4 vCPUs (AMD EPYC).", "tighter r²SCAN+rVV10 relaxations of the phases in our DFT code, 6 runs (96 atoms): 46 to 234 s each on 8 vCPUs (AMD EPYC, Intel Xeon).", "one phase's r²SCAN+rVV10 relaxations in our DFT code as a clamped film, with starts and steps from PET-MAD, 5 runs (96 atoms): 248 to 449 s each on 8 vCPUs (AMD EPYC, Intel Xeon).", "r²SCAN+rVV10 single points in our DFT code, with a search for lower electronic states and Bader charges (96 atoms): 3,994 s on 8 vCPUs (Intel Xeon).", "the phases, bands and saddle relaxed again in r²SCAN, in our DFT code, with steps from PET-MAD (96 atoms): 1,965 s on 8 vCPUs (Intel Xeon).", "tighter r²SCAN relaxations of the phases in our DFT code (96 atoms): 327 s on 8 vCPUs (Intel Xeon).", "r²SCAN single points in our DFT code, with a search for lower electronic states (96 atoms): 637 s on 8 vCPUs (Intel Xeon).", "the phases, bands and saddle relaxed again in PBEsol, in our DFT code, with steps from PET-MAD (96 atoms): 1,412 s on 8 vCPUs (Intel Xeon).", "tighter PBEsol relaxations of the phases in our DFT code (96 atoms): 119 s on 8 vCPUs (AMD EPYC).", "PBEsol single points in our DFT code, with a search for lower electronic states (96 atoms): 214 s on 8 vCPUs (Intel Xeon).", "the phases, bands and saddle relaxed again in LDA, in our DFT code, with steps from PET-MAD (96 atoms): 2,555 s on 8 vCPUs (Intel Xeon).", "tighter LDA relaxations of the phases in our DFT code (96 atoms): 154 s on 8 vCPUs (Intel Xeon).", "LDA single points in our DFT code, with a search for lower electronic states (96 atoms): 591 s on 8 vCPUs (Intel Xeon).", "HSE06 single points in our DFT code, with a search for lower electronic states (96 atoms): 9,253 s on 16 vCPUs (Intel Xeon)."]}